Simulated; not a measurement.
{"formula": "Sr2Pb3SnSe6", "space_group": "C2/m", "property": "orbital make-up of the electronic states", "method": {"name": "r²SCAN+rVV10, with Löwdin's projections of the states", "program": "our DFT code", "known_error": "In our tests on 61 crystals, our DFT code and VASP agreed within 0.05 eV on a centre and 1 point on a share nine times in ten, but another choice of orbitals often changes a share by 10 to 60% of itself, and typically moves a centre by 0.1 eV, or by 0.3 for an early metal's d and 0.7 for a metal's p."}, "notes": ["Our DFT code projects the states on free atoms' orbitals, made orthogonal by Löwdin's method, and our own script averages over energy, so counts and shares are approximate.", "A shell's centre is the mean energy of the middle 80% of its filled states, over all its element's atoms, and its marks are the means around their 10% and 90% points. Its count includes its share of the bonds, so a formally empty shell has one too.", "Energies are from the valence-band top, and states are counted down to −17 eV. A shell may have gaps between its marks, so its centre is a mean and needn't be a level. Weight in a distant band can pull a mark far out, and the centre too.", "The shares of the highest filled and the lowest empty state are means over any states that are degenerate with them. Those within 0.3 eV can differ, since a flatter band nearby can outweigh that state.", "The rest of the states lies in shells that aren't named, such as most elements' outer s, or in no orbital, as between the atoms. Most metals' empty p shells aren't projected on, so their neighbours' counts and shares take in part of that weight.", "The empty d shell of Sr is projected on for the shares, and not for the counts.", "The d shell of Sr is wide enough to take in part of the neighbours' states, so its weight in the filled states can be too high.", "These states are calculated without spin–orbit coupling, which would split Pb 6p, Se 4p and Sn 5p.", "The remaining notes are on the crystal's structure and ground state.", "Without spin–orbit coupling, the gap in r²SCAN+rVV10 of a compound of Pb, Bi or Po can be far wider than the real one, as it is in PbTe and Bi₂Te₃.", "With spin–orbit coupling a gap in r²SCAN+rVV10 is usually too narrow, so it needn't be nearer the real one than the gap without."], "values": {"filled_shells": {"Pb 6s": {"electrons_per_atom": 2.0, "centre_eV": -7.56, "lower_mark_eV": -9.3, "upper_mark_eV": -1.6}, "Pb 6p": {"electrons_per_atom": 1.6, "centre_eV": null, "lower_mark_eV": null, "upper_mark_eV": -1.9}, "Sn 5s": {"electrons_per_atom": 1.9, "centre_eV": -5.73, "lower_mark_eV": -8.3, "upper_mark_eV": -0.6}, "Sn 5p": {"electrons_per_atom": 1.7, "centre_eV": null, "lower_mark_eV": null, "upper_mark_eV": -1.8}, "Se 4p": {"electrons_per_atom": 4.9, "centre_eV": -2.42, "lower_mark_eV": -4.6, "upper_mark_eV": -1.2}}, "shares_within_0.3_eV_of_the_valence_band_top_percent": {"Se 4p": 56, "Sn 5s": 21, "Pb 6s": 7, "Pb 6p": 6, "Sr 4d": 5, "Sn 5p": 2, "the rest": 3}, "shares_within_0.3_eV_of_the_conduction_band_bottom_percent": {"Pb 6p": 39, "Sn 5p": 33, "Se 4p": 9, "Sr 4d": 1, "Sn 5s": 1, "the rest": 17}, "shares_of_the_highest_filled_state_percent": {"Se 4p": 60, "Sn 5s": 23, "Pb 6s": 8, "Sr 4d": 4, "Pb 6p": 2, "the rest": 3}, "shares_of_the_lowest_empty_state_percent": {"Sn 5p": 38, "Pb 6p": 38, "Se 4p": 4, "Sr 4d": 1, "the rest": 19}}, "structure": {"cell": {"a": 18.993, "b": 4.35, "c": 8.721, "beta": 103.29}, "sites": [["Sr", "4i", 0.3347, 0, 0.1686], ["Pb", "2a", 0, 0, 0], ["Pb", "4i", 0.333, 0, 0.6661], ["Sn", "2c", 0, 0, 0.5], ["Se", "4i", 0.1638, 0, 0.5814], ["Se", "4i", 0.1667, 0, 0.0833], ["Se", "4i", 0.4991, 0, 0.744]], "relaxed_in": "r²SCAN+rVV10", "starting_structure": "a calculated one from the Alexandria database"}, "ground_state": {"method": "r²SCAN+rVV10", "program": "our DFT code", "energy_above_hull_meV_per_atom": 27, "magnetic_order": "none"}, "notes_on_the_results": {"notes": ["Part of Pb 6p lies far down, among the s bands, which pull its lower mark down to −12.1 eV, and can pull its centre too, which comes out at −4.03 eV, so neither is given as a value.", "Part of Sn 5p lies far down, among the s bands, which pull its lower mark down to −11.7 eV, and can pull its centre too, which comes out at −3.93 eV, so neither is given as a value."]}, "run_times": {"this_property": ["Our DFT code, r²SCAN+rVV10 single point with density of states, 2 runs (12 atoms, 108 k-points, 1,183-point k-mesh for the density of states): 70 to 94 s each on 16 vCPUs.", "Of these, the runs added for the analysis of the shells (methods run: r²SCAN+rVV10) used 19 vCPU-minutes.", "Of these, the runs added for the analysis of the band edges (methods run: r²SCAN+rVV10) used 25 vCPU-minutes.", "A calculation may also rest on runs that weren't added for it."]}}